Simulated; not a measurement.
{"formula": "BaNi4As2", "space_group": "Cmmm", "property": "relaxed structure and formation energy", "method": {"name": "r²SCAN", "program": "dft", "known_error": "On magnetic metals in our tests, it missed measured formation enthalpies by 0.08 eV per atom and volumes by 2% on average. Its competing phases and elements may have used any of our builds. Put on one zero, their energies agreed within 0.13 meV per atom in nine of ten, but about one magnetic run in fifty ended in another state."}, "notes": ["A learned potential took the relaxation's first steps, and DFT finished it. No distortion of lower symmetry was looked for, except any that an order of spins or orbitals brings, so the crystal may be unstable against one.", "The hull is built from a list of measured and predicted phases of these elements, in the same method. Most of those were relaxed by a learned potential and then loosely by DFT, which in a few left the potential's cell as it was.", "In our tests the cohesive energies of 22 transition metals missed by 0.4 eV per atom on average, and a compound carries its elements' errors in proportion.", "The states at the Fermi level are averaged over about 0.1 eV.", "A label such as Ni1 counts that element's sites, in the structure's order.", "The formation energy is relative to bcc Ba, ferromagnetic fcc Ni and black As (not its usual form)."], "caution": "Some of these results are doubtful; see the notes after them.", "values": {"formation_energy_eV_per_atom": -0.478, "energy_above_hull_meV_per_atom": 67, "cohesive_energy_eV_per_atom": 4.25, "band_gap_eV": 0.0, "states_at_fermi_level_per_eV_per_atom": 0.76, "unenhanced_sommerfeld_coefficient_mJ_per_K2_per_mol_of_atoms": 1.79, "density_g_per_cm3": 7.24, "volume_Å3_per_atom": 17.1, "magnetic_order": "antiferromagnetic", "kind_of_order_is_decided_in_this_method": false, "net_moment_μB_per_formula_unit": 0.0, "dimensions_of_bonding": 3, "is_polar": false, "nearest_neighbours_Å": {"Ni–As": 2.3, "Ba–As": 3.37}, "neighbours": {"Ba": "8 As at 3.37 Å [BaAs₈ cube]", "Ni1": "2 As at 2.30 Å and 8 Ni (4 at 2.49 and 4 at 2.74 Å)", "Ni2": "2 As at 2.30 Å and 8 Ni (2 at 2.49, 2 at 2.50 and 4 at 2.74 Å) [1 more As at 2.81 Å]", "As": "4 Ni at 2.30 Å and 4 Ba at 3.37 Å [AsNi₄Ba₄ square antiprism]"}, "shortest_distances_of_other_pairs_Å": {"Ba–Ni": 3.74, "Ba–Ba": 3.86}, "lowest_mixture_of_other_formulas": [{"formula": "BaNi9As5", "space_group": "P6_3/mmc", "share_of_atoms": 0.612, "formation_energy_eV_per_atom": -0.484, "structure_is_from": "the Materials Project"}, {"formula": "Ni", "share_of_atoms": 0.204}, {"formula": "Ba5As4", "space_group": "Cmce", "share_of_atoms": 0.184, "formation_energy_eV_per_atom": -1.357, "structure_is_by_analogy": true}], "energy_above_that_mixture_meV_per_atom": 67}, "structure": {"cell": {"a": 3.881, "b": 15.963, "c": 3.864}, "sites": [["Ba", "2a", 0, 0, 0], ["Ni", "4i", 0, 0.2988, 0], ["Ni", "4j", 0, 0.2008, 0.5], ["As", "4j", 0, 0.3768, 0.5]], "relaxed_in": "r²SCAN", "before_relaxation": {"source": "a calculated one from the Alexandria database", "space_group": "Cmmm", "cell": {"a": 4.05, "b": 15.102, "c": 4.029}, "sites": [["Ba", "2a", 0, 0, 0], ["Ni", "4i", 0, 0.299, 0], ["Ni", "4j", 0, 0.1993, 0.5], ["As", "4j", 0, 0.3756, 0.5]]}}, "notes_on_the_results": {"notes": ["Through its 8 As, Ba shares faces with 4 Ba, and edges with 4 Ba. That count leaves out Ni.", "Another structure of this formula, one from Alexandria in space group R-3m, lies 9 meV per atom below the crystal. That structure has a formation energy of −0.487 eV per atom and 16.5 Å³ per atom, and is listed with 7 atoms in its primitive cell. On its own mesh of k-points, that structure's gap is zero in r²SCAN.", "The magnetic order is undecided, since the lowest states are too close to rank with confidence. DFT often gives a metal weak moments that the real one lacks, so this one's may not be real."]}, "run_times": {"relaxation_and_ground_state": ["The learned potential PET-OMat, first guess at the structure, which DFT may not use (7 atoms): 10 s on 4 vCPUs (AMD EPYC).", "r²SCAN single point, 14 runs: from 9 s (7 atoms, 270 k-points, light settings) to 68 s (14 atoms, 135 k-points, spin-polarised, light settings) on 4 vCPUs (Intel Xeon), summing to 7.0 min.", "r²SCAN single point, 20 runs (spin-polarised): from 8 s (14 atoms, 160 k-points, light settings) to 43 s (14 atoms, 192 k-points, light settings) on 16 vCPUs, summing to 7.4 min.", "r²SCAN relaxation, 3 runs (7 atoms): from 11 s (800 k-points, 6 steps) to 30 s (800 k-points, spin-polarised, 6 steps) on 16 vCPUs (AMD EPYC), summing to 54 s.", "r²SCAN single point with band energies (7 atoms, 800 k-points, bands at 302 k-points, spin-polarised): 1.9 min on 16 vCPUs (Intel Xeon).", "Together these used 3.2 vCPU-hours."]}}